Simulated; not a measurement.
{"formula": "MgCdSe2", "space_group": "R3m", "property": "point defect", "of": {"defect": "Se vacancy", "site": ["Se", "3a", 0, 0, 0.8768]}, "method": {"name": "DD-RSH-CAM supercell at one k-point, with the atoms held where r²SCAN+rVV10 left them after a search in PBEsol, and corrected for its size", "program": "VASP 6.6.1, with our DFT code for the band gap and the permittivities, and pydefect 0.10.1 for the correction", "known_error": "Seven anion vacancies' levels were 0.2 eV from measured ones on average."}, "notes": ["Charges from +2 to −2 were calculated, in a supercell of 48 atoms whose images lie 11.3 Å apart. There, at one mean-value k-point, away from Γ, VASP relaxed 14 defect structures with PBEsol, and then, with r²SCAN+rVV10, the best at each charge that the defect held. A relaxation stops, often at its first step in the second functional, once it is predicted to gain under 4 meV more in the first or 8 meV in the second, and that gain is counted. One that runs out of steps may have up to 50 meV left. The size correction (after Kumagai and Oba) uses a static permittivity of 7.9 to 8.1 by axis. Of two sites it is on the one that is lowest at a charge of +2, by 0.42 eV in PBEsol. Its other charges were started only there, and on another site its levels may differ.", "The remaining notes are on the crystal's structure and ground state.", "The gap in r²SCAN+rVV10 is typically 20 to 30% too narrow, by our tests."], "caution": "Some of these results are doubtful; see the notes after them.", "values": {"host_band_gap_eV": 3.02, "stable_charges": [2, 0], "transition_levels": [{"charges": "+2/0", "above_valence_band_eV": 1.71, "below_conduction_band_eV": 1.31}]}, "structure": {"cell": {"a": 4.256, "c": 20.802}, "sites": [["Mg", "3a", 0, 0, 0], ["Cd", "3a", 0, 0, 0.4979], ["Se", "3a", 0, 0, 0.3709], ["Se", "3a", 0, 0, 0.8768]], "relaxed_in": "r²SCAN+rVV10", "starting_structure": "a calculated one from the Alexandria database"}, "ground_state": {"method": "r²SCAN+rVV10", "program": "our DFT code", "energy_above_hull_meV_per_atom": 15, "magnetic_order": "none"}, "notes_on_the_results": {"notes": ["VASP then ran DD-RSH-CAM on five of the defect's structures and on the perfect cell, with the atoms held. Those are the states that were stable in r²SCAN or might become so, and the hybrid hasn't tested any other charge. The valence-band top is the perfect cell's highest level, moved by r²SCAN's step from its k-point to the true top, and the gap of 3.0 eV is DD-RSH-CAM's by our DFT code. DD-RSH-CAM's share of exact exchange falls from 100% at short range to 19% at long range, which is the inverse of the crystal's electronic permittivity, and is half way between at 0.4 Å.", "As the Fermi level rises through the gap, the defect's charge goes from +2 to 0. (+2/0) lies 1.71 eV above the valence-band top and 1.31 eV below the conduction-band bottom. It takes more than one electron at once (negative U), and there the charge +1 lies 0.41 eV higher. No negative state was found to be stable in the gap (though the crossing (0/−1) lies only 0.13 eV inside the conduction band).", "Counting from the valence-band top, the study from r²SCAN+rVV10's energies, in HSE06's gap of 2.3 eV, has (+2/0) at 1.03 eV. That puts (+2/0) 1.28 eV below HSE06's conduction-band bottom.", "At a charge of +2, its nearest Mg (at first 2.56 Å away) moves about 0.65 Å outwards, and its 3 nearest Cd (at first 2.63 Å away) move about 0.6 Å outwards. At a charge of 0, its nearest Mg (at first 2.56 Å away) moves about 0.45 Å outwards, and its 3 nearest Cd (at first 2.63 Å away) move about 0.6 Å inwards.", "Another form of this crystal is 1 meV per atom lower, so this one may be unstable to a distortion that this supercell can't hold."]}, "run_times": {"this_property": ["Our DFT code, r²SCAN DFPT permittivity and Born charges with their ground state (4 atoms, 196 k-points, further k-points of its own for the field's response): 46 s on 4 vCPUs (AMD EPYC).", "Our DFT code, RPA@r²SCAN dielectric matrix at one q-point with its ground state (4 atoms, 4 k-points, 976 empty bands, 150 eV screening cutoff): 4 s on 16 vCPUs (AMD EPYC).", "Our DFT code, DD-RSH-CAM single point (4 atoms, 108 k-points): 14 s on 16 vCPUs (Intel Xeon).", "Our DFT code, r²SCAN single point, 2 runs (4 atoms): 6 s (108 k-points) and 9 s (392 k-points) on 4 vCPUs (AMD EPYC).", "Our DFT code, r²SCAN single point with band energies, 3 runs (4 atoms): from 6 s (108 k-points, bands at 3 k-points) to 9 s (108 k-points, bands at 68 k-points) on 4 vCPUs, summing to 21 s.", "Our DFT code, HSE06 single point (4 atoms, 108 k-points): 11 s on 16 vCPUs (Intel Xeon).", "Our DFT code, r²SCAN DFPT Γ-point phonons, permittivity and Born charges with their ground state (4 atoms, 196 k-points, further k-points of its own for the field's response): 69 s on 4 vCPUs (Intel Xeon).", "pydefect, finite-size charge corrections, 19 runs: 1 to 4 s each on 4 vCPUs, summing to 46 s.", "Its runs, timed or not, include those on the perfect crystal, and the semilocal search for the defect's structures."]}}